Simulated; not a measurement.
{"formula": "GdCuO3", "space_group": "R-3c", "property": "infrared spectrum", "method": {"name": "r²SCAN, from the harmonic vibrations at Γ and the Born charges, with those charges from Berry phases, and with the electronic permittivity in HSE06", "program": "dft", "known_error": "In our tests of r²SCAN on 200 measured infrared and Raman lines of 41 crystals, half of the frequencies were within 1.6% and nine in ten within 7%, soft ones worst, but no intensity was compared with a measurement; none of those tests was on a magnet."}, "notes": ["In our tests HSE06's electronic permittivity was 5% below the measured one in MnO, and 7 to 25% below PBEsol+U's in four oxides.", "By symmetry, the optical modes are A1g + 4Eg, seen in Raman spectra alone; 3A2u + 5Eu, seen in infrared spectra alone; and 2A1u + 3A2g, seen in neither.", "Only a few kinds of bond are examined in naming a mode's motion, so it may also stretch others.", "The magnetic order has less symmetry than the atoms, and the modes are averaged over its domains, so any splitting that it causes is left out.", "The lines are at their harmonic, transverse frequencies. Stability away from Γ wasn't calculated. Intensities are areas, averaged over directions and for a mole of the formula as it's written. A relative one has the largest as 100, and is null where symmetry forbids the line. Brackets give the direction of the field that is absorbed. Only the main shares of the kinetic energy are given.", "The remaining notes are on the crystal's structure and ground state.", "r²SCAN can choose the wrong magnetic order, or give one to a crystal that really has none."], "caution": "The crystal's structure or ground state is in some doubt; see the notes after the results.", "values": {"infrared_active_lines": 8, "strongest_line_cm-1": 413, "its_intensity_km_per_mol": 1778, "total_intensity_km_per_mol": 4287, "highest_polar_longitudinal_frequency_cm-1": 664, "lines": [{"frequency_cm-1": 42, "symmetry": "Eg", "relative_intensity": null, "raman_active": true, "kinetic_energy": "O 59%, Gd 41%"}, {"frequency_cm-1": 81, "symmetry": "A2u (∥ c)", "relative_intensity": 16, "raman_active": false, "kinetic_energy": "O 42%, Gd 39%, Cu 19%"}, {"frequency_cm-1": 83, "symmetry": "A2g", "relative_intensity": null, "raman_active": false, "kinetic_energy": "Gd 97%"}, {"frequency_cm-1": 132, "symmetry": "Eu (⊥ c)", "relative_intensity": 20, "raman_active": false, "kinetic_energy": "O 53%, Gd 27%, Cu 20%"}, {"frequency_cm-1": 196, "symmetry": "Eg", "relative_intensity": null, "raman_active": true, "kinetic_energy": "Gd 59%, O 41%"}, {"frequency_cm-1": 244, "symmetry": "Eu (⊥ c)", "relative_intensity": 0, "raman_active": false, "kinetic_energy": "O 56%, Cu 31%"}, {"frequency_cm-1": 292, "symmetry": "A2u (∥ c)", "relative_intensity": 9, "raman_active": false, "kinetic_energy": "O 54%, Cu 44%"}, {"frequency_cm-1": 314, "symmetry": "Eu (⊥ c)", "relative_intensity": 8, "raman_active": false, "kinetic_energy": "Cu 96%"}, {"frequency_cm-1": 317, "symmetry": "A1u", "relative_intensity": null, "raman_active": false, "kinetic_energy": "Cu 99%"}, {"frequency_cm-1": 341, "symmetry": "A2g", "relative_intensity": null, "raman_active": false, "kinetic_energy": "O 97%"}, {"frequency_cm-1": 363, "symmetry": "A1g", "relative_intensity": null, "raman_active": true, "kinetic_energy": "O 100%"}, {"frequency_cm-1": 413, "symmetry": "Eu (⊥ c)", "relative_intensity": 100, "raman_active": false, "kinetic_energy": "O 76%, Cu 22%"}, {"frequency_cm-1": 445, "symmetry": "Eg", "relative_intensity": null, "raman_active": true, "kinetic_energy": "O 100%", "motion": "stretches Cu–O"}, {"frequency_cm-1": 463, "symmetry": "A1u", "relative_intensity": null, "raman_active": false, "kinetic_energy": "O 99%"}, {"frequency_cm-1": 485, "symmetry": "Eg", "relative_intensity": null, "raman_active": true, "kinetic_energy": "O 100%", "motion": "stretches Cu–O"}, {"frequency_cm-1": 572, "symmetry": "A2u (∥ c)", "relative_intensity": 36, "raman_active": false, "kinetic_energy": "O 86%", "motion": "stretches Cu–O"}, {"frequency_cm-1": 610, "symmetry": "Eu (⊥ c)", "relative_intensity": 51, "raman_active": false, "kinetic_energy": "O 93%", "motion": "stretches Cu–O"}, {"frequency_cm-1": 612, "symmetry": "A2g", "relative_intensity": null, "raman_active": false, "kinetic_energy": "O 100%", "motion": "stretches Cu–O"}]}, "structure": {"cell": {"a": 5.44, "c": 12.682}, "sites": [["Gd", "6a", 0, 0, 0.25], ["Cu", "6b", 0, 0, 0], ["O", "18e", 0.4195, 0, 0.25]], "relaxed_in": "r²SCAN", "starting_structure": "a calculated one from the Alexandria database"}, "ground_state": {"method": "r²SCAN", "program": "dft", "energy_above_hull_meV_per_atom": 44, "magnetic_order": "antiferromagnetic"}, "notes_on_the_results": {"notes": ["The Born charges, as means over directions and each element's atoms, are 4.04 for Gd, 3.21 for Cu and −2.42 for O. A line's dipole needn't follow from the mean Born charges, since their principal values run from −3.36 to −1.70 for O.", "The remaining notes are on the crystal's structure and ground state.", "Another structure of this formula, one built by analogy in space group Pnma, lies 16 meV per atom below the crystal.", "Without a U, the gap in r²SCAN of a compound with moments on an open d shell can be several times too narrow."]}, "run_times": {"this_property": ["r²SCAN finite-difference Γ-point phonons with their ground state (10 atoms, 6×6×6 k-mesh, spin-polarised): 11 min on 16 vCPUs (AMD EPYC).", "r²SCAN single point with Berry-phase polarisation (10 atoms, 7×7×7 k-mesh, spin-polarised): 2.8 min on 4 vCPUs (AMD EPYC).", "r²SCAN single point with Berry-phase polarisation, 10 runs (10 atoms, 7×7×7 k-mesh, spin-polarised): 98 s to 2.3 min each on 16 vCPUs (AMD EPYC), summing to 20 min.", "HSE06 single point (10 atoms, 4×4×4 k-mesh, spin-polarised): 30 s on 16 vCPUs (AMD EPYC).", "HSE06 DFPT permittivity and Born charges with their ground state (10 atoms, 4×4×4 k-mesh, 6×6×6 k-mesh for the field's response in a reduced basis, 8×8×8 k-mesh for the sum of the electric susceptibility, 3×3×3 k-mesh for the exact exchange in that response, spin-polarised): 19 min on 16 vCPUs (AMD EPYC).", "Together these used 14 vCPU-hours."]}}